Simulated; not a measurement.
{"formula": "ScIr", "space_group": "Pm-3m", "property": "relaxed structure and ground state", "method": {"name": "r²SCAN", "program": "dft", "spin_orbit_shift_from": {"band gap": "r²SCAN+SOC", "formation energy": "r²SCAN+SOC"}, "in_general": "The crystal is relaxed with density functional theory in a plane-wave PAW code, using r²SCAN, a meta-GGA functional, with spin. DFT starts from a learned potential's guess (PET-MAD or PET-OMat) where that lies near the starting structure, and from the starting structure too where the guess goes far. A few collinear magnetic orders are tried wherever a moment survives, and the relaxation keeps the starting symmetry unless such an order lowers it. All this is at 0 K, for perfectly ordered crystals, without zero-point energy, spin–orbit coupling, a Hubbard U or long-range dispersion forces."}, "structure": {"cell": {"a": 3.212}, "sites": [["Sc", "1a", 0, 0, 0], ["Ir", "1b", 0.5, 0.5, 0.5]], "relaxed_in": "r²SCAN", "starting_structure": "a measured one from the Crystallography Open Database", "before_relaxation": {"space_group": "Pm-3m", "cell": {"a": 3.206}, "sites": [["Sc", "1a", 0, 0, 0], ["Ir", "1b", 0.5, 0.5, 0.5]]}}, "values": {"volume_Å3_per_atom": 16.57, "density_g_per_cm3": 11.88, "formation_energy_eV_per_atom": -1.122, "cohesive_energy_eV_per_atom": 6.7, "band_gap_eV": 0.0, "formation_energy_with_spin_orbit_eV_per_atom": -1.103, "band_gap_with_spin_orbit_eV": 0.0, "magnetic_order": "none"}, "measured": ["Measured at an unlisted temperature: a = 3.206 Å (Transactions of the Metallurgical Society of AIME 224, 1082, 1962; COD 1537629). The relaxed volume is 0.6% larger."], "notes_on_the_results": {"notes": ["Relaxed ScIr: space group Pm-3m, 2 atoms in the primitive cell, 16.57 Å³ per atom, 11.88 g/cm³", "Neighbours: Sc has 8 Ir at 2.78 Å and 6 Sc at 3.21 Å. Ir has 8 Sc at 2.78 Å and 6 Ir at 3.21 Å.", "Formation energy: −1.122 eV per atom, from hcp Sc (space group P6_3/mmc, ferromagnetic in r²SCAN, unlike the real metal; the moments lower it by about 40 meV per atom) and fcc Ir (space group Fm-3m).", "Cohesive energy: 6.70 eV per atom, from free atoms. The elements' own are Sc 4.03, Ir 7.12. The calculated values leave out spin–orbit coupling.", "Magnetism: no moments. No lower state came from starting with parallel spins.", "Band gap (r²SCAN): none, as the valence and conduction bands overlap, by at least 0.61 eV. The density of states at the Fermi level, averaged over about 0.1 eV, is 0.19 per eV per atom.", "Band gap in r²SCAN, with spin–orbit coupling: none, as the valence and conduction bands overlap by at least 0.35 eV. Without it there is none, as they overlap by at least 0.61 eV. The two overlaps come from different k-points, so a change in them needn't all be the coupling's. The coupling lowers the density of states at the Fermi level by 0.03 per eV per atom, to 0.16.", "In r²SCAN the coupling raises the formation energy by 0.019 eV per atom, to −1.103."]}, "run_times": {"this_calculation": ["r²SCAN single point, 4 runs (2 atoms): from 1 s (1,458 k-points, light settings) to 7 s (1,458 k-points, spin-polarised, light settings) on 4 vCPUs, summing to 11 s.", "r²SCAN relaxation, 2 runs (2 atoms): 5 s (2,916 k-points, 4 steps) and 13 s (6,912 k-points, 2 steps) on 4 vCPUs (AMD EPYC).", "r²SCAN single point with band energies, 4 runs (2 atoms, 1,372 k-points): from 1 s (bands at 14 k-points) to 5 s (bands at 673 k-points) on 4 vCPUs, summing to 12 s.", "r²SCAN single point with density of states (2 atoms, 4,394 k-points): 5 s on 4 vCPUs (Intel Xeon).", "r²SCAN+SOC single point with density of states (2 atoms, 4,394 k-points): 19 s on 4 vCPUs (Intel Xeon).", "r²SCAN+SOC single point with band energies (2 atoms, 4,394 k-points, bands at 11 k-points): 15 s on 4 vCPUs (Intel Xeon).", "Together these used 5.3 vCPU-minutes."]}}